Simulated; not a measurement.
{"formula": "LaIrSbO6", "space_group": "P312", "property": "band gap and magnetic moments under pressure", "method": {"name": "r²SCAN, from cells of slightly less and more volume with the shape and atoms relaxed, at 0 K", "program": "The DFT code (and the DFT code for the ground state's spin–orbit coupling)", "known_error": "In our tests of r²SCAN on nine mostly stiff crystals without moments, the gap's dE/d ln V was on average 1.0 eV from the measured one and its dE/dP 7 meV per GPa, though a soft crystal's error per GPa can be many times that, and those tests say nothing of a magnet's slopes."}, "notes": ["The slopes leave out spin–orbit coupling, which can change them.", "The remaining notes are on the crystal's structure and ground state.", "The magnetic orders were compared without spin–orbit coupling, which is strong on Ir, and can change which is lowest.", "r²SCAN can choose the wrong magnetic order, or give one to a crystal that really has none."], "caution": "Some of these results are doubtful; see the notes after them.", "structure": {"cell": {"a": 5.294, "c": 5.181}, "sites": [["La", "1a", 0, 0, 0], ["Ir", "1d", "1/3", "2/3", 0.5], ["Sb", "1f", "2/3", "1/3", 0.5], ["O", "6l", -0.0009, 0.3649, 0.2903]], "relaxed_in": "r²SCAN", "starting_structure": "a calculated one, made by putting other elements into a structure from the Materials Project or the Crystallography Open Database and relaxing it with the learned potential PET-OMat"}, "values": {"gap_slope_with_pressure_meV_per_GPa": -3.7, "gap_slope_with_log_volume_eV": 0.52, "least_direct_gap_slope_with_log_volume_eV": 0.7, "log_moment_slope_with_log_volume": 0.1, "hydrostatic_bulk_modulus_GPa": 141}, "ground_state": {"method": "r²SCAN", "program": "The DFT code, and the DFT code for spin–orbit coupling, in r²SCAN's locally collinear form", "energy_above_hull_meV_per_atom": 61, "band_gap_eV": 0.29, "band_gap_with_spin_orbit_eV": 0.35, "magnetic_order": "ferromagnetic", "kind_of_order_is_decided_in_this_method": false}, "notes_on_the_results": {"notes": ["With 1% less and more volume (steps of 0.01 in ln V), and the shape and atoms relaxed, in the same magnetic order, the pressure changes by +1.43 and −1.38 GPa, which is a bulk modulus of 141 GPa. Each 1% of volume changes a by 0.20% and c by 0.60%.", "The r²SCAN gap changes by −5 meV when squeezed and by +6 meV when stretched, so dE/d ln V is 0.52 eV and dE/dP is −3.7 meV per GPa.", "The least direct gap changes by −7 meV when squeezed and by +7 meV when stretched, so its dE/d ln V is 0.70 eV and its dE/dP is −5.0 meV per GPa.", "The integral of the spin density's size, which is 0.12 μB per atom, changes by −0.10% when squeezed and by +0.10% when stretched, so d ln m/d ln V is 0.10. The net moment doesn't change.", "A slope of under 1 eV in the volume is within the method's error, so even its sign is unsure.", "The remaining notes are on the crystal's structure and ground state.", "The magnetic order is undecided, since the lowest states are too close to rank with confidence.", "A distortion to a lower symmetry strains the crystal by up to 1.3% and shifts atoms by up to 0.04 Å, which is averaged out in the structure that is given.", "Without a U, the gap in r²SCAN of a compound with moments on an open d shell can be several times too narrow.", "Spin–orbit coupling takes the ground state's largest spin moment from 0.47 to 0.26 μB.", "The two runs' gaps are 0.35 eV with the coupling and 0.31 eV without it. The gap with the coupling is given as it stands, so its difference from the ground state's own gap includes the change of PAW data. The spins' common axis was held where it started, and another may be lower in energy.", "With spin–orbit coupling, Ir's spin density can point many ways within each atom, and r²SCAN has no unique form for that. The run with it takes the locally collinear form, which follows the spin's direction at each point. The gap and Ir's spin can depend strongly on that choice, and on the code. The projected form, which is the DFT code's default and takes only the spin along one axis, tends to give narrower gaps, and the multicollinear form wider ones. None is known to be the most accurate."]}, "run_times": {"this_property": ["r²SCAN relaxation in a fixed cell, 7 runs (9 atoms, 300 k-points, spin-polarised): from 15 s (1 step) to 55 s (6 steps) on 16 vCPUs (AMD EPYC), summing to 4.0 min.", "r²SCAN single point with band energies, 3 runs (9 atoms, 300 k-points, bands at 272 k-points, spin-polarised): 24 to 27 s each on 16 vCPUs (AMD EPYC), summing to 78 s.", "Together these used 85 vCPU-minutes."]}}